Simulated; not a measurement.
{"formula": "Bi2O2Se", "space_group": "C2/c", "property": "spin–orbit splittings at the band edges", "method": {"name": "r²SCAN with spin–orbit coupling", "program": "dft", "known_error": "In our tests on 11 semiconductors with no atom heavier than tellurium, r²SCAN's split-off energies were typically 5% under the measured ones (in Carrier and Wei, arXiv:cond-mat/0403409), while its gaps are usually too narrow, and its spin splittings have had only one test against measurement (Sakano et al., arXiv:1205.3005)."}, "notes": ["The bands, and so the gap, were made self-consistent with spin–orbit coupling, with no atom moved.", "The crystal has an inversion, which with time reversal keeps every level twofold, so no band's spins are split.", "Coordinates of k are in the reciprocal axes of the conventional cell.", "The remaining notes are on the crystal's structure and ground state.", "Without spin–orbit coupling, the gap in r²SCAN+rVV10 of a compound of Pb, Bi or Po can be far wider than the real one, as it is in PbTe and Bi₂Te₃.", "With spin–orbit coupling a gap in r²SCAN+rVV10 is usually too narrow, so it needn't be nearer the real one than the gap without."], "caution": "The crystal's structure or ground state is in some doubt; see the notes after the results.", "values": {"r²SCAN_gap_without_the_coupling_eV": 1.3, "r²SCAN_gap_with_the_coupling_eV": 1.12, "valence_top_at": "near k = (0, 0.67, 0)", "conduction_bottom_at": "near k = (0.54, 0, 0.18)", "valence_spin_splitting_meV": 0, "valence_spin_splitting_coefficient_α_eV_Å": 0, "conduction_spin_splitting_meV": 0, "conduction_spin_splitting_coefficient_α_eV_Å": 0}, "structure": {"cell": {"a": 9.985, "b": 6.789, "c": 6.963, "beta": 123.51}, "sites": [["Bi", "8f", 0.1355, 0.1845, 0.1679], ["O", "8f", 0.1146, 0.0965, 0.4808], ["Se", "4e", 0, 0.576, 0.25]], "relaxed_in": "r²SCAN+rVV10", "starting_structure": "a calculated one from the Alexandria database"}, "ground_state": {"method": "r²SCAN+rVV10", "program": "dft", "energy_above_hull_meV_per_atom": 127, "magnetic_order": "none"}, "notes_on_the_results": {"notes": ["Without the coupling, neither edge is a threefold level that lies clear of the other bands, so no split-off energy is given.", "The remaining notes are on the crystal's structure and ground state.", "The crystal lies 127 meV per atom above another structure of this formula, one from the Materials Project in space group I4/mmm."]}, "run_times": {"this_property": ["r²SCAN single point, 2 runs (10 atoms): 6 s (48 k-points) and 16 s (6×6×6 k-mesh) on 4 vCPUs (AMD EPYC).", "r²SCAN single point with band energies, 3 runs (10 atoms, 48 k-points): from 7 s (bands at 48 k-points) to 12 s (bands at 98 k-points) on 4 vCPUs (AMD EPYC), summing to 26 s.", "r²SCAN+SOC single point with band energies (10 atoms, 48 k-points, with a search for the band edges over many further k-points): 11 s on 16 vCPUs (AMD EPYC).", "Together these used 6.1 vCPU-minutes."]}}